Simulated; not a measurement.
{"material": "amorphous SiO₂/largely crystalline HfO₂ with an oxide layer of 50% Ca and 50% Dy", "family": "dipole layers between amorphous silica and largely crystalline hafnia", "design": {"dopant": "Ca", "codopant": "Dy", "share": 50}, "added_cations_1e14_per_cm2": {"Ca": 3.63, "Dy": 3.63}, "method": "Learned potentials made this structure. NEP89 quenched the two films, and PET-MAD relaxed them, and then, with every mass set to 25 u, melted the middle of the stack at 5000 K, held it at 3200 K for 4.5 ps, cooled it to 1400 K in 9 ps and then to 100 K, and relaxed it. r²SCAN in our DFT code at 500 eV (PAW, Γ point, dipole correction) then relaxed it for up to 12 steps, towards 0.12 eV/Å. Atoms tagged 0 stayed where the potentials put them, and those tagged 2 moved as one body. The undoped stacks' and crystalline oxides' values were calculated beforehand in our DFT code, with the same PAW files. A threshold shift is the vacuum step of a blank, which is the same stack with a layer of HfO₂, less this stack's. The learned potential is poor for open 4f shells, so it melted Y in place of Dy, and only the DFT relaxation tells the two apart. There Dy is trivalent, with its 4f electrons held in the core, so their levels are left out of the gap.", "check_against_measurements": "This method missed its check: for six elements, differences between mean shifts were 0.32 V off, where 0.25 was allowed and predicting no change gives 0.44. That supports a large change's direction, and not its size. The other quantities are unchecked. No measured shift was compared for Ca. Measured with Dy alone, in other stacks: about −0.25 V from a 1 nm cap, of which an unknown share reached the interface (Van Elshocht et al., Journal of Vacuum Science and Technology B 27, 209, 2009).", "limits": "There is no silicon channel, gate metal or fixed charge, and the layer was put at the interface by hand. The potentials have no explicit long-range electrostatics. PET-MAD's energies favour large dipoles more than r²SCAN's do, so it probably exaggerates differences between layers. The slab's free faces can set its gap. The melt's height is fixed by an assumed volume for each oxide, which the added thickness mostly repeats.", "note": "This is one small glass. Its step scatters from glass to glass by 0.6 to 1.2 V, depending on the layer, so only the mean of many is a prediction. A state's shares are as our DFT code divides it among the atoms, and another division would give other shares.", "caution": "Some of these results are doubtful; see the notes after them.", "zero_of_the_shifts": "The blank only adds HfO₂ to HfO₂, which should shift nothing, yet its vacuum step lies 0.26 ± 0.05 V from that of the stack with no layer, for an unknown cause. So the zero of these shifts is unsure by about that much, and those from the blank were mostly more negative than the measured ones.", "threshold_shift_of_all_cells_V": {"mean": -0.68, "standard_error": 0.082, "cells": 128, "mean_from_the_stack_with_no_layer": -0.415}, "r2SCAN": {"vacuum_step_hafnia_less_silica_eV": -0.774, "slab_gap_eV": 4.536, "highest_filled_state_shares": {"Si": 0.03, "O": 0.95, "Hf": 0.0, "Dy": 0.01, "Ca": 0.01}, "lowest_empty_state_shares": {"Si": 0.01, "O": 0.42, "Hf": 0.54, "Dy": 0.01, "Ca": 0.02}, "threshold_shift_V": -1.139, "largest_force_left_eV_per_angstrom": 0.077, "dopants": {"Ca": {"effective_coordination_number": 4.78, "oxygen_bond_angstrom": 2.37, "share_of_its_oxygens_on_Si": 0.71, "share_of_its_oxygens_on_Hf": 0.29}, "Dy": {"effective_coordination_number": 5.22, "oxygen_bond_angstrom": 2.249, "share_of_its_oxygens_on_Si": 0.44, "share_of_its_oxygens_on_Hf": 0.56}}, "Si_O_Si_bridges": 42, "oxygens_on_one_Si": 12, "O_O_bonds": 0}, "structure_from_the_learned_potentials": {"cell_angstrom": [10.5, 10.5, 29.0], "elements": "Si Si O O O O Si Si O Si Si Si O O Si O O O O O Si Si Si O Si Si O O Si Si O Si O O O O O Si Si O O O O O O O O O O O Si O Si O O O Si O O O Si O O O O O O O O Si Si O O O O O O O O Hf Hf O Hf Hf O O Hf O O Hf Hf O O O Hf O O O O O O O Hf O O Hf Hf Hf Hf O O Hf Hf O O O Hf Hf O O O O O O Hf O O Hf Hf O O O O Hf O O Hf O O O Hf O Hf O Dy Ca O O Dy O Ca O O O Dy O Ca O O O Ca Dy", "tags": "010100010111011111010101011000001110111100011011101101011010000110011010122222112222222112211212121211111112222112212221112122121212211111221111111111111111111111", "positions_angstrom": [[0.085, 1.847, 6.344], [0.956, 8.023, 9.361], [5.733, 1.923, 9.007], [1.218, 2.716, 11.301], [9.48, 2.924, 5.713], [9.494, 8.159, 6.284], [8.336, 3.964, 6.34], [10.455, 8.208, 15.128], [6.788, 7.422, 6.054], [2.835, 2.884, 11.244], [6.846, 1.395, 10.067], [1.551, 8.345, 12.447], [6.843, 3.628, 5.765], [3.099, 4.267, 12.135], [5.996, 7.214, 10.947], [0.192, 8.238, 13.383], [5.416, 6.297, 12.16], [8.339, 10.251, 12.538], [8.656, 5.58, 6.236], [5.177, 7.872, 14.403], [0.212, 9.227, 6.635], [10.451, 3.723, 11.441], [4.4, 2.756, 8.612], [9.465, 3.447, 12.665], [8.275, 7.118, 6.716], [8.713, 7.251, 9.781], [2.358, 6.909, 12.749], [4.267, 8.167, 5.273], [3.259, 9.254, 6.023], [3.869, 7.798, 8.391], [1.657, 8.867, 5.912], [5.261, 3.991, 6.026], [5.089, 2.838, 13.366], [7.469, 6.477, 10.551], [3.787, 9.796, 16.324], [4.216, 2.88, 5.401], [5.005, 0.232, 13.142], [3.381, 0.468, 12.958], [5.868, 6.549, 13.738], [3.524, 3.288, 9.844], [1.594, 2.156, 5.795], [10.28, 0.24, 6.148], [2.362, 7.375, 8.819], [4.911, 7.629, 9.754], [1.346, 8.936, 15.566], [8.092, 7.309, 8.336], [8.368, 1.699, 9.576], [1.233, 8.563, 10.873], [6.612, 1.89, 11.583], [3.715, 9.208, 7.594], [6.01, 1.592, 13.1], [8.869, 8.67, 10.517], [5.203, 6.975, 5.952], [7.088, 1.299, 14.255], [8.313, 3.641, 7.92], [6.533, 8.512, 11.792], [7.721, 9.531, 11.275], [0.012, 2.103, 7.946], [10.292, 6.86, 9.538], [4.516, 6.73, 7.392], [3.172, 1.799, 6.072], [5.078, 5.465, 5.326], [3.427, 1.845, 7.683], [0.592, 5.225, 11.857], [9.851, 3.784, 9.95], [3.462, 0.288, 5.516], [4.916, 3.97, 7.639], [2.642, 9.487, 12.845], [6.873, 10.289, 10.105], [9.313, 2.744, 8.814], [1.986, 5.316, 12.725], [0.502, 9.185, 8.254], [7.46, 6.779, 14.049], [4.26, 4.292, 21.914], [1.783, 2.536, 23.672], [4.592, 6.041, 23.726], [9.842, 2.534, 23.727], [1.783, 6.039, 23.673], [0.288, 2.398, 19.57], [9.303, 6.085, 18.513], [3.149, 9.538, 22.199], [7.032, 9.54, 23.671], [5.737, 7.787, 23.301], [0.486, 4.284, 23.302], [4.26, 0.789, 21.915], [1.732, 7.789, 21.713], [0.485, 7.785, 23.3], [5.133, 4.31, 17.95], [5.259, 0.902, 18.072], [0.488, 0.784, 23.302], [8.4, 9.537, 22.199], [10.37, 2.542, 16.087], [5.556, 6.044, 19.768], [9.512, 0.786, 21.914], [4.013, 2.564, 18.373], [6.982, 7.785, 21.714], [10.495, 7.71, 18.075], [1.783, 9.536, 23.672], [7.954, 7.684, 17.987], [7.034, 6.04, 23.673], [7.801, 4.783, 17.832], [2.849, 9.526, 20.062], [6.675, 4.297, 19.507], [3.22, 5.823, 16.357], [5.57, 2.605, 19.822], [1.432, 7.784, 19.615], [1.257, 4.224, 19.739], [3.149, 6.041, 22.199], [5.735, 0.787, 23.301], [4.591, 9.537, 23.726], [7.03, 2.536, 23.671], [4.122, 9.583, 18.305], [9.324, 9.428, 18.223], [9.843, 6.035, 23.724], [1.732, 4.288, 21.716], [5.248, 7.648, 17.8], [8.399, 2.534, 22.2], [8.4, 6.036, 22.199], [4.589, 2.541, 23.727], [2.758, 0.761, 18.2], [8.143, 9.501, 19.935], [2.816, 2.529, 20.083], [9.51, 4.283, 21.915], [8.107, 2.616, 19.8], [3.149, 2.54, 22.199], [6.982, 0.787, 21.715], [10.377, 4.376, 18.046], [5.734, 4.289, 23.302], [9.546, 2.276, 17.931], [6.98, 4.289, 21.716], [8.094, 6.051, 20.104], [1.732, 0.79, 21.714], [9.51, 7.786, 21.912], [6.641, 7.777, 19.568], [2.767, 7.855, 18.095], [2.821, 6.1, 20.082], [6.75, 0.886, 19.494], [2.529, 4.332, 18.275], [4.261, 7.789, 21.912], [9.842, 9.535, 23.726], [1.414, 0.672, 19.658], [0.283, 6.026, 19.954], [3.927, 6.012, 18.358], [5.636, 9.521, 19.702], [1.993, 0.662, 16.111], [9.339, 5.758, 13.527], [9.208, 9.107, 15.675], [3.072, 2.715, 16.416], [1.318, 4.469, 16.354], [10.345, 6.582, 15.412], [6.663, 6.21, 16.457], [0.186, 0.522, 17.806], [1.812, 4.728, 14.21], [3.34, 1.393, 11.597], [3.924, 3.801, 14.708], [8.136, 0.742, 17.934], [9.192, 1.537, 13.852], [0.258, 9.502, 19.801], [2.61, 1.276, 14.104], [5.464, 5.311, 14.692], [7.01, 9.383, 14.274], [3.3, 7.869, 15.581]]}, "structure_after_r2SCAN": {"cell_angstrom": [10.5, 10.5, 29.0], "elements": "Si Si O O O O Si Si O Si Si Si O O Si O O O O O Si Si Si O Si Si O O Si Si O Si O O O O O Si Si O O O O O O O O O O O Si O Si O O O Si O O O Si O O O O O O O O Si Si O O O O O O O O Hf Hf O Hf Hf O O Hf O O Hf Hf O O O Hf O O O O O O O Hf O O Hf Hf Hf Hf O O Hf Hf O O O Hf Hf O O O O O O Hf O O Hf Hf O O O O Hf O O Hf O O O Hf O Hf O Dy Ca O O Dy O Ca O O O Dy O Ca O O O Ca Dy", "tags": "010100010111011111010101011000001110111100011011101101011010000110011010122222112222222112211212121211111112222112212221112122121212211111221111111111111111111111", "positions_angstrom": [[0.085, 1.847, 6.344], [0.962, 8.038, 9.342], [5.733, 1.923, 9.007], [1.198, 2.807, 11.287], [9.48, 2.924, 5.713], [9.494, 8.159, 6.284], [8.336, 3.964, 6.34], [10.314, 8.36, 14.986], [6.788, 7.422, 6.054], [2.815, 2.951, 11.209], [6.836, 1.431, 10.079], [1.496, 8.436, 12.379], [6.843, 3.628, 5.765], [3.068, 4.375, 12.054], [5.996, 7.279, 10.903], [0.108, 8.291, 13.252], [5.34, 6.388, 12.082], [8.317, 10.342, 12.485], [8.656, 5.58, 6.236], [5.126, 7.942, 14.364], [0.212, 9.227, 6.635], [10.434, 3.82, 11.369], [4.4, 2.756, 8.612], [9.411, 3.593, 12.569], [8.275, 7.118, 6.716], [8.72, 7.285, 9.778], [2.321, 7.012, 12.658], [4.267, 8.167, 5.273], [3.259, 9.254, 6.023], [3.869, 7.798, 8.391], [1.657, 8.867, 5.912], [5.261, 3.991, 6.026], [4.943, 2.896, 13.33], [7.475, 6.523, 10.562], [3.571, 10.068, 16.129], [4.216, 2.88, 5.401], [4.904, 0.31, 13.124], [3.292, 0.566, 12.902], [5.819, 6.648, 13.639], [3.521, 3.34, 9.812], [1.594, 2.156, 5.795], [10.28, 0.24, 6.148], [2.362, 7.375, 8.819], [4.923, 7.693, 9.714], [1.155, 9.166, 15.407], [8.092, 7.309, 8.336], [8.374, 1.75, 9.64], [1.233, 8.672, 10.808], [6.537, 1.934, 11.577], [3.715, 9.208, 7.594], [5.897, 1.677, 13.082], [8.867, 8.711, 10.495], [5.203, 6.975, 5.952], [6.998, 1.388, 14.209], [8.313, 3.641, 7.92], [6.522, 8.578, 11.748], [7.721, 9.584, 11.24], [0.012, 2.103, 7.946], [10.296, 6.889, 9.534], [4.516, 6.73, 7.392], [3.172, 1.799, 6.072], [5.078, 5.465, 5.326], [3.427, 1.845, 7.683], [0.558, 5.338, 11.708], [9.874, 3.844, 9.87], [3.462, 0.288, 5.516], [4.916, 3.97, 7.639], [2.576, 9.561, 12.845], [6.882, 10.329, 10.062], [9.313, 2.744, 8.814], [1.93, 5.428, 12.588], [0.502, 9.185, 8.254], [7.406, 6.907, 13.92], [3.967, 4.57, 21.688], [1.491, 2.815, 23.446], [4.3, 6.32, 23.5], [9.549, 2.812, 23.501], [1.491, 6.317, 23.447], [0.022, 2.653, 19.355], [9.066, 6.352, 18.293], [2.857, 9.817, 21.973], [6.74, 9.818, 23.445], [5.445, 8.066, 23.075], [0.193, 4.562, 23.076], [3.967, 1.068, 21.689], [1.439, 8.067, 21.487], [0.192, 8.063, 23.074], [4.892, 4.558, 17.733], [5.017, 1.172, 17.855], [0.195, 1.063, 23.076], [8.108, 9.816, 21.973], [10.155, 2.792, 15.884], [5.302, 6.311, 19.531], [9.219, 1.064, 21.688], [3.761, 2.82, 18.178], [6.69, 8.063, 21.488], [10.252, 7.987, 17.865], [1.491, 9.815, 23.446], [7.705, 7.957, 17.765], [6.741, 6.318, 23.447], [7.564, 5.043, 17.624], [2.576, 9.778, 19.832], [6.422, 4.558, 19.284], [3.082, 6.052, 16.116], [5.305, 2.869, 19.622], [1.187, 8.049, 19.385], [0.988, 4.487, 19.516], [2.856, 6.319, 21.973], [5.442, 1.066, 23.075], [4.299, 9.816, 23.5], [6.737, 2.815, 23.445], [3.879, 9.845, 18.103], [9.081, 9.694, 18.035], [9.55, 6.314, 23.498], [1.44, 4.566, 21.49], [4.999, 7.944, 17.611], [8.106, 2.813, 21.974], [8.107, 6.314, 21.973], [4.297, 2.819, 23.501], [2.519, 1.022, 18.005], [7.874, 9.764, 19.723], [2.536, 2.812, 19.859], [9.217, 4.562, 21.689], [7.844, 2.896, 19.571], [2.857, 2.818, 21.973], [6.689, 1.065, 21.489], [10.121, 4.623, 17.843], [5.442, 4.567, 23.076], [9.297, 2.54, 17.72], [6.687, 4.568, 21.49], [7.833, 6.332, 19.874], [1.44, 1.068, 21.488], [9.218, 8.065, 21.686], [6.389, 8.055, 19.352], [2.519, 8.1, 17.843], [2.56, 6.384, 19.858], [6.489, 1.153, 19.274], [2.28, 4.628, 18.068], [3.968, 8.068, 21.686], [9.549, 9.814, 23.5], [1.144, 0.932, 19.438], [0.024, 6.296, 19.73], [3.683, 6.275, 18.148], [5.376, 9.802, 19.501], [1.755, 0.896, 15.937], [9.258, 5.871, 13.407], [9.032, 9.25, 15.456], [2.817, 2.958, 16.249], [1.102, 4.701, 16.159], [10.243, 6.736, 15.309], [6.407, 6.473, 16.323], [-0.064, 0.776, 17.59], [1.678, 4.842, 14.052], [3.292, 1.433, 11.503], [3.798, 4.017, 14.614], [7.89, 1.001, 17.732], [9.091, 1.687, 13.757], [-0.007, 9.767, 19.598], [2.442, 1.422, 13.946], [5.448, 5.386, 14.566], [6.958, 9.49, 14.208], [3.144, 8.124, 15.388]]}, "notes_on_the_results": {"known_limit": "Where our DFT code holds a lanthanide's 4f shell in the core, it uses pslibrary's PAW files with an added f projector. That projector was set by agreement with VASP, so a repeat in VASP isn't wholly independent. "}, "run_times": ["melt and quench of 2 cells with the learned potential PET-MAD, 64 runs (162 atoms): 2,986 to 5,353 s each on 4 vCPUs (AMD EPYC, Intel Xeon).", "r²SCAN relaxation in our DFT code, 128 runs (162 atoms): 137 to 1,012 s each on 16 vCPUs (AMD EPYC, Intel Xeon).", "HSE06 single point in our DFT code, 4 runs (162 atoms): 480 to 729 s each on 16 vCPUs (AMD EPYC)."]}